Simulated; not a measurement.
{"formula": "Al4Cr2O9", "space_group": "P-3c1", "property": "dielectric response", "method": {"name": "r²SCAN+U (U = 1 eV on Cr) finite displacements for the vibrations and the Born charges, by forces and Berry phases, and HSE06 perturbation theory for the electronic permittivity, at 0 K, in its magnetic order and averaged over that order's domains", "program": "dft", "known_error": "In our tests of this method on magnetic insulators in which HSE06 gave a value, most of them with a U, the electronic permittivity was typically 5% from the measured one (12 crystals, whose mean errors reached 10%), and the static one typically 7% (15, many measured at room temperature, whose mean errors reached 21%)."}, "notes": ["Perturbation theory here doesn't take r²SCAN with spin, so the electronic permittivity is HSE06's, on the same structure.", "The indices and the reflectance, at normal incidence, hold well below the gap and above the vibrations, and the polarisability is by Clausius and Mossotti's relation. A single permittivity is a mean over directions, and the single index and the reflectance follow from the mean electronic permittivity. The principal indices are listed lowest first, and the birefringence is their spread.", "Tensors have x along a and y in the plane of a and b, and a Born tensor is that of the atom at its site's listed position, with a row for each direction of the field. An element's sites are numbered in the structure's order.", "The listed frequencies are harmonic, at Γ and transverse, with each degenerate set given once. Stability away from Γ wasn't calculated.", "The remaining notes are on the crystal's structure and ground state.", "In our tests on oxides, the gap in r²SCAN with a U missed measured ones by 0.5 eV on average, and was about as often too wide as too narrow.", "r²SCAN+U can choose the wrong magnetic order, or give one to a crystal that really has none."], "structure": {"cell": {"a": 4.843, "c": 13.16}, "sites": [["Al", "4d", "1/3", "2/3", 0.019], ["Al", "4d", "1/3", "2/3", 0.3176], ["Cr", "4c", 0, 0, 0.1505], ["O", "6f", 0.3191, 0, 0.25], ["O", "12g", 0.0279, 0.3724, 0.9179]], "relaxed_in": "r²SCAN+U (U = 1 eV on Cr)", "starting_structure": "a calculated one from the Alexandria database"}, "values": {"static_permittivity": 10.1, "electronic_permittivity": 3.72, "ionic_permittivity": 6.42, "refractive_index": 1.93, "principal_refractive_indices": [1.926, 1.931, 1.931], "birefringence": 0.005, "reflectance_below_the_gap": 0.101, "electronic_polarisability_Å3_per_formula_unit": 15.2, "static_permittivity_tensor": [[9.69, 0, 0], [0, 9.69, 0], [0, 0, 11.0]], "electronic_permittivity_tensor": [[3.73, 0, 0], [0, 3.73, 0], [0, 0, 3.71]], "born_charges_e": [{"site": "Al1", "mean": 3.27, "tensor": [[3.08, 0, 0], [0, 3.08, 0], [0, 0, 3.66]]}, {"site": "Al2", "mean": 3.02, "tensor": [[3.24, -0.22, 0], [0.22, 3.24, 0], [0, 0, 2.59]]}, {"site": "Cr", "mean": 2.96, "tensor": [[2.98, 0.03, 0], [-0.03, 2.98, 0], [0, 0, 2.92]]}, {"site": "O1", "mean": -1.97, "tensor": [[-2.44, 0, 0], [0, -1.59, 0.27], [0, 0.41, -1.87]]}, {"site": "O2", "mean": -2.1, "tensor": [[-1.89, 0.14, 0.35], [0.11, -2.3, -0.41], [0.47, -0.41, -2.12]]}], "infrared_active_frequencies_cm-1": [152, 279, 286, 347, 399, 400, 412, 432, 449, 449, 474, 524, 538, 549, 556, 556, 615, 632, 661, 670, 774], "permittivity_that_each_adds": [0.02, 0.03, 0.02, 0.0, 1.29, 0.09, 0.02, 0.1, 1.01, 0.27, 0.27, 0.0, 0.35, 0.05, 1.84, 0.81, 0.23, 0.01, 0.01, 0.0, 0.0], "other_optical_frequencies_cm-1": [137, 222, 246, 257, 294, 301, 307, 361, 366, 380, 385, 401, 424, 440, 440, 448, 460, 475, 478, 484, 512, 531, 541, 557, 558, 619, 625, 638, 648, 659, 681, 703, 708, 732, 764, 793, 816], "highest_polar_longitudinal_frequency_cm-1": 848}, "ground_state": {"method": "r²SCAN+U", "program": "dft", "energy_above_hull_meV_per_atom": 16, "magnetic_order": "antiferromagnetic"}, "notes_on_the_results": {"notes": ["Of the 6.42 that the ions add to the mean permittivity, 1.84 comes from the vibration at 556 cm⁻¹ (kinetic energy 77% O and 17% Al), 1.29 from that at 399 cm⁻¹ (70% O and 24% Al) and 1.01 from that at 449 cm⁻¹ (79% O and 15% Cr). The polar vibrations' mean frequency, weighted by what each adds and taken over inverse squares, is 481 cm⁻¹.", "The lowest optical vibration's kinetic energy is 37% Cr, 35% O and 28% Al, and the highest one's 61% O and 35% Al.", "The structure's symmetry forbids piezoelectricity.", "For comparison, the crystal was relaxed again and calculated wholly in PBEsol, with a U of 2.8 eV on Cr. Its volume there is 0.3% larger. Its gap on the k-mesh is then 3.44 eV. That gives a mean electronic permittivity of 4.23 and a static one of 10.7, with the lowest vibration at 134 cm⁻¹. That relaxation, and any run in PBEsol with phonons or Berry phases, count in this record's times, but not in its values."]}, "run_times": {"this_property": ["r²SCAN+U finite-difference Γ-point phonons with their ground state (60 atoms, 24 k-points, spin-polarised): 25 min on 16 vCPUs (Intel Xeon).", "r²SCAN+U single point with Berry-phase polarisation, 46 runs (60 atoms, 30 k-points, spin-polarised): 30 s to 1.9 min each on 16 vCPUs, summing to 54 min.", "HSE06 single point (60 atoms, 6 k-points, spin-polarised): 2.1 min on 16 vCPUs (Intel Xeon).", "HSE06 DFPT permittivity and Born charges with their ground state (60 atoms, 6 k-points, further k-points of its own for the field's response, spin-polarised): 23 min on 32 vCPUs (Intel Xeon).", "PBEsol+U single point, 2 runs (60 atoms, spin-polarised): 13 s (24 k-points) and 22 s (72 k-points) on 16 vCPUs (AMD EPYC).", "PBEsol+U relaxation (60 atoms, 24 k-points, spin-polarised, 5 steps): 17 s on 16 vCPUs (AMD EPYC).", "PBEsol+U single point with band energies, 2 runs (60 atoms, 72 k-points, spin-polarised): 50 s (bands at 49 k-points) and 59 s (bands at 74 k-points) on 16 vCPUs (AMD EPYC).", "PBEsol+U DFPT Γ-point phonons, permittivity and Born charges with their ground state (60 atoms, 24 k-points, further k-points of its own for the field's response, spin-polarised): 8.3 min on 16 vCPUs (Intel Xeon).", "Together these used 37 vCPU-hours."]}}